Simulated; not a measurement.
{"formula": "CaLu2O4", "space_group": "Pnma", "property": "lattice thermal conductivity", "of": {"temperature_K": 600}, "method": {"name": "the phonons' Boltzmann equation with three-phonon, four-phonon and isotope scattering, and wave-like tunnelling between branches, on forces from r²SCAN", "program": "The DFT code, phono3py 4.13 and FourPhonon 1.3, with our own scripts for the force constants", "known_error": "In our tests near 300 K, some in PBEsol, crystals that were too anharmonic for this method or had imaginary modes came out at 0.3 to 4 times the measured value."}, "notes": ["An element's sites are numbered in the order in which the structure lists them.", "Wavevectors q are in the reciprocal axes of the conventional cell.", "The remaining notes are on the crystal's structure and ground state.", "The gap in r²SCAN is typically 20 to 30% too narrow, by our tests."], "caution": "Some of these results are doubtful; see the notes after them.", "structure": {"cell": {"a": 9.692, "b": 3.285, "c": 11.549}, "sites": [["Ca", "4c", 0.2454, 0.25, 0.1489], ["Lu", "4c", 0.0769, 0.25, 0.8895], ["Lu", "4c", 0.0786, 0.25, 0.3876], ["O", "4c", 0.0781, 0.25, 0.5801], ["O", "4c", 0.2866, 0.25, 0.8185], ["O", "4c", 0.3685, 0.25, 0.5214], ["O", "4c", 0.491, 0.25, 0.2858]], "relaxed_in": "r²SCAN", "starting_structure": "a measured one from the Crystallography Open Database"}, "values": {"conductivity_W_per_m_K": null}, "ground_state": {"method": "r²SCAN", "program": "dft", "energy_above_hull_meV_per_atom": 32, "magnetic_order": "none"}, "notes_on_the_results": {"notes": ["The conductivity isn't settled, since at 600 K the calculated widths of its phonons are on average 9.2% of their frequencies, and we trust this perturbation theory only up to 8%. The fitted force constants give no imaginary phonon.", "The solution itself came to 1.73 W/(m K), as a mean over directions. That and the figures below may be far off, and count as no values. In our tests, crystals that were too anharmonic mostly came out at 0.4 to 0.9 times their measured conductivities, but CuI at 4 times. The force constants were fitted to the forces in 50 randomly displaced supercells, with Born charges found by perturbation theory with r²SCAN.", "By direction, the solution came to 1.34 W/(m K) along a, 2.59 along b and 1.27 along c.", "The heat capacity is 2.99 MJ/(m³ K). In displacements as large as classical thermal motion's, the cubic forces are 21% of the harmonic ones. The strongest bonds set that figure, which says little of a loosely held atom. Over all the modes, most of which carry little heat, the phonons' widths are on average 9.2% of their frequencies. Four-phonon collisions make 21% of the scattering of those that carry the heat.", "Half of the heat is carried by phonons below 61 cm⁻¹, and nine tenths below 218, in a spectrum that reaches 666. Half is carried by free paths of over 5.6 nm, in modes that hold 0.82% of the heat capacity. Half is carried by phonons that are faster than 2.6 km/s, and half by those that live longer than 2.1 ps. These medians follow whichever modes still carry the heat, so more scattering can raise them. Those figures are of the mean over directions. In the worst one, half of the heat is carried by modes that hold 0.12% of the heat capacity, and the carriers' velocities have a median component that way of 2.1 km/s, and their lifetimes a median of 6.6 ps. In the best, those are 1.8%, 2.1 km/s and 1.2 ps.", "By frequency, in steps of 50 cm⁻¹ from zero, the shares of the heat are 42, 25, 15, 7, 2, 1, 2 and 2%, with 4% above 400. By branch, counted from the lowest at each wavevector, the first 6 carry 19, 22, 4, 8, 3 and 3%, and the other 78 together 41%.", "These are the 8 modes with the largest shares of the heat on this mesh of 195 wavevectors, each with its number of equivalent wavevectors, its frequency, speed and lifetime, and their joint share: branch 4 at q = (0, 1/13, 0), ×2, 47 cm⁻¹, 5.7 km/s, 8.1 ps, 4.8%; branch 2 at q = (1/5, 1/13, 1/3), ×8, 45 cm⁻¹, 2.9 km/s, 6.7 ps, 3.4%; branch 1 at q = (0, 0, 1/3), ×2, 27 cm⁻¹, 2.6 km/s, 19 ps, 3.2%; branch 2 at q = (0, 1/13, 1/3), ×4, 41 cm⁻¹, 2.8 km/s, 11 ps, 3.1%; branch 2 at q = (1/5, 0, 0), ×2, 19 cm⁻¹, 2.7 km/s, 27 ps, 2.9%; branch 1 at q = (1/5, 0, 0), ×2, 18 cm⁻¹, 2.6 km/s, 27 ps, 2.7%; branch 2 at q = (0, 1/13, 0), ×2, 24 cm⁻¹, 3.0 km/s, 16 ps, 2.6%; branch 1 at q = (0, 1/13, 1/3), ×4, 33 cm⁻¹, 2.5 km/s, 11 ps, 2.4%. The modes nearest Γ also stand for the longer waves that the mesh misses, so their shares, and those of the lowest frequencies, depend on the mesh. The four-phonon rates are sampled at random, so the lifetime and share of a mode that is scattered mostly that way can be far off.", "It would be 23% higher without four-phonon scattering, the same with one isotope of each element, and 1% lower by relaxation times, which treat every collision as resisting the flow. Tunnelling between modes gives 35% of it, or 0.61 W/(m K), which is left out of the shares of the heat above. Our own correction for the longest sound waves, which phono3py's mesh samples poorly, gives 10% of the conductivity. In grains of 100 nm, whose walls scatter every phonon, it is 1.58 W/(m K), or 91% as much. Of the heat in those grains, tunnelling aside, half is carried below 70 cm⁻¹ and nine tenths below 249, and the lowest three branches carry 39%. With the bulk crystal's tunnelling, the conductivity within such a grain is 1.20 W/(m K) along a, 2.39 along b and 1.13 along c. Tunnelling isn't calculated again for the mean values without four-phonon scattering, with one isotope of each element and in grains, but is held at 0.61 W/(m K).", "By the fitted force constants, the lowest optical mode at Γ is 40 cm⁻¹, moving the atoms mostly along c, with 65% of its kinetic energy on Lu (40% on Lu1 and 25% on Lu2) and 29% on O (19% on O4); and the lowest mode of the waves that double the cell, at q = (0, 0, 1/2), is 39 cm⁻¹, moving the atoms mostly along a, with 79% of its kinetic energy on Lu (41% on Lu2 and 38% on Lu1) and 14% on O. Under 40 cm⁻¹ the fit can be off by tens of cm⁻¹, and can hide a weak instability.", "At 600 K its phonons are strongly damped. Heat then also shifts their frequencies, which is left out, and can change the value by a third or more.", "A separate calculation of its harmonic spectrum, by frozen waves, found no imaginary mode at its own wavevectors."]}, "run_times": {"this_property": ["Drawing of randomly displaced supercells: 2 s on 4 vCPUs (AMD EPYC).", "r²SCAN single point, 54 runs: from 10 s (140 atoms, 1 k-point) to 1.9 min (140 atoms, 2×2×2 k-mesh) on 16 vCPUs, summing to 24 min.", "r²SCAN DFPT permittivity and Born charges with their ground state (28 atoms, 24 k-points, further k-points of its own for the field's response): 27 s on 16 vCPUs (AMD EPYC).", "phono3py and FourPhonon, phonon Boltzmann transport with three-phonon scattering and randomly sampled four-phonon processes, after a fit of force constants to given forces (28 atoms, 195 three-phonon q-points): 6.2 min on 16 vCPUs (AMD EPYC).", "Together these used 8.2 vCPU-hours."]}}